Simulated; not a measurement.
{"formula": "Au3SnP7", "space_group": "P2_1/m", "property": "Seebeck coefficient against doping and temperature", "of": {"carriers": "electrons"}, "method": {"name": "Boltzmann equation at a constant relaxation time, on r²SCAN's bands with spin–orbit coupling", "program": "The DFT code and BoltzTraP2 26.3.1", "known_error": "In our tests on six undoped semimetals at 300 K, it had the wrong sign in four, and missed the measured coefficients by 9 to 177 μV/K. In later tests with the DFT code on ScAs and WSi₂, whose bands overlap by over 1 eV, it had the right signs, and missed their small coefficients by up to 7 μV/K. In our tests on 18 doped crystals with gaps under 1 eV in r²SCAN, it missed 76 measured coefficients by 24 μV/K in the median, and nine in ten by under 100. Our checks add no k-points between the lines that a note describes, so a value can occasionally be off by several times what they show, above all where many bands cross near an edge, as in a supercell."}, "notes": ["The undoped values hang on the gap, and the coefficient above all on the assumption that electrons and holes have the same relaxation time.", "Each mass is that of one parabolic band with as many electrons and the same conductivity or Seebeck coefficient. Those are of the electrons alone, and count the undoped crystal's own among them.", "The values without an axis are for grains of all orientations side by side. In so low a symmetry the axes are the conductivity's principal ones, which are found anew at each doping and temperature.", "While one sign of carrier conducts, the coefficient depends on how the relaxation time changes with energy, and not on its length. The second set of values has scattering in proportion to the density of states, which in doped crystals missed measurements by more, nearly always falling short, and sometimes had the wrong sign.", "Doping only moves the Fermi level in the static crystal's bands, which is crude at 10²¹ per cm³. Phonon drag and polarons are left out, and whether the crystal can be so doped or so heated isn't calculated."], "caution": "Some of these results are doubtful; see the notes after them.", "structure": {"cell": {"a": 6.331, "b": 11.06, "c": 6.449, "beta": 108.72}, "sites": [["Au", "2e", 0.0715, 0.25, 0.3157], ["Au", "4f", 0.3146, 0.6, 0.6881], ["Sn", "2e", 0.69, 0.25, 0.9585], ["P", "2e", 0.2635, 0.25, 0.7146], ["P", "4f", 0.1653, 0.0788, 0.8337], ["P", "4f", 0.2004, 0.5882, 0.2908], ["P", "4f", 0.2812, 0.0917, 0.195]], "relaxed_in": "r²SCAN", "starting_structure": "a calculated one from the Materials Project"}, "values": {"net_doping_per_cm3": [1e+18, 1e+19, 1e+20, 1e+21], "seebeck_coefficient_microvolt_per_K": {"300 K": [-173, -215, -65, -38], "600 K": [-39, -109, -121, -68], "900 K": [-24, -48, -142, -92]}, "seebeck_coefficient_with_scattering_by_density_of_states_microvolt_per_K": {"300 K": [-227, -189, -39, 19], "600 K": [-124, -147, -74, 32], "900 K": [-86, -94, -89, 25]}, "seebeck_coefficient_by_axis_microvolt_per_K": {"best conducting": {"300 K": [-330, -219, -65, -19], "600 K": [null, -234, -120, -37], "900 K": [109, -210, -159, -57]}, "second": {"300 K": [-17, -202, -60, null], "600 K": [null, 26, -113, null], "900 K": [-213, 84, -101, null]}, "third": {"300 K": [175, -228, -90, -73], "600 K": [166, 72, -162, -119], "900 K": [108, 78, -168, -145]}}, "conductivity_over_relaxation_time_1e18_per_ohm_m_s": {"300 K": [0.22, 0.98, 8.5, 44], "600 K": [1.7, 1.9, 7.9, 43], "900 K": [4.3, 4.4, 7.7, 40]}, "conductivity_over_relaxation_time_by_axis_1e18_per_ohm_m_s": {"best conducting": {"300 K": [0.36, 2.0, 17, 69], "600 K": [2.3, 3.1, 16, 65], "900 K": [5.8, 5.9, 14, 59]}, "second": {"300 K": [0.25, 0.87, 6.9, 42], "600 K": [2.3, 2.2, 6.4, null], "900 K": [5.3, 5.6, 6.9, null]}, "third": {"300 K": [0.051, 0.11, 1.5, 22], "600 K": [0.59, 0.52, 1.6, 23], "900 K": [1.7, 1.7, 2.2, 22]}}, "undoped_seebeck_coefficient_microvolt_per_K": {"300 K": -55, "600 K": -29, "900 K": -21}, "undoped_seebeck_coefficient_with_scattering_by_density_of_states_microvolt_per_K": {"300 K": -159, "600 K": -120, "900 K": -85}, "undoped_seebeck_coefficient_by_axis_microvolt_per_K": {"best conducting": {"300 K": null, "600 K": 124, "900 K": 112}, "second": {"300 K": null, "600 K": -245, "900 K": -213}, "third": {"300 K": 287, "600 K": 174, "900 K": 112}}, "undoped_conductivity_over_relaxation_time_1e18_per_ohm_m_s": {"300 K": 0.19, "600 K": 1.7, "900 K": 4.3}, "undoped_conductivity_over_relaxation_time_by_axis_1e18_per_ohm_m_s": {"best conducting": {"300 K": 0.25, "600 K": 2.3, "900 K": 5.8}, "second": {"300 K": 0.25, "600 K": 2.2, "900 K": 5.2}, "third": {"300 K": 0.062, "600 K": 0.6, "900 K": 1.7}}, "undoped_carriers_of_each_sign_per_cm3": {"300 K": 1.2e+18, "600 K": 1.2e+19, "900 K": 3.4e+19}, "fermi_level_above_the_conduction_band_bottom_eV": {"300 K": [-0.05, 0.0, 0.13, 0.43], "600 K": [-0.05, -0.03, 0.11, 0.41], "900 K": [-0.04, -0.03, 0.08, 0.38]}, "conductivity_mass_in_electron_masses": {"300 K": [0.29, 0.29, 0.33, 0.64], "600 K": [0.32, 0.33, 0.36, 0.66], "900 K": [0.38, 0.39, 0.42, 0.71]}, "seebeck_mass_in_electron_masses": {"300 K": [0.55, 0.54, 0.48, 1.3], "600 K": [0.51, 0.51, 0.51, 1.2], "900 K": [0.56, 0.56, 0.59, 1.1]}, "highest_power_factor_over_relaxation_time_1e10_W_per_m_K2_s": {"300 K": 6.3, "600 K": 19, "900 K": 34}, "doping_at_that_power_factor_per_cm3": {"300 K": 1e+21, "600 K": 1e+21, "900 K": 1e+21}, "seebeck_coefficient_at_that_power_factor_microvolt_per_K": {"300 K": -38, "600 K": -68, "900 K": -92}, "with_a_coefficient_of_at_least_100_microvolt_per_K": {"highest_power_factor_over_relaxation_time_1e10_W_per_m_K2_s": {"300 K": 5.3, "600 K": 12, "900 K": 32}, "doping_at_that_power_factor_per_cm3": {"300 K": 2e+19, "600 K": 1e+20, "900 K": 7e+20}, "seebeck_coefficient_at_that_power_factor_microvolt_per_K": {"300 K": -151, "600 K": -121, "900 K": -100}}, "gap_of_these_bands_eV": 0.13}, "ground_state": {"method": "r²SCAN", "program": "dft", "energy_above_hull_meV_per_atom": 0, "magnetic_order": "none"}, "notes_on_the_results": {"notes": ["The undoped crystal's own electrons and holes change the coefficient by 10 μV/K or more up to 10¹⁸ per cm³ at 300 K, up to 10¹⁹ at 600 K and up to 10²⁰ at 900 K, and the second set's often at heavier doping and lower temperature too. Those values hang on the gap, and on giving electrons and holes the same relaxation time. r²SCAN usually makes a gap too narrow. HSE06 gives these bands a gap of 0.47 eV.", "The bands have a gap of 0.13 eV, against a gap of 0.12 eV without spin–orbit coupling. A narrow gap or an overlap can change much with the method, and these results with it.", "Within 0.3 eV of their bottom, the conduction bands have minima at the zone-boundary point k = (0, 0, 0.5) (one valley). Here k is in the reciprocal axes of the conventional cell. Valleys with a barrier of under 15 meV between them count as one. Where two bands cross, the interpolation can make the crossing look like a valley.", "The sums count the calculated bands' states within 1.2 eV of the band edges, with BoltzTraP2's limit on the Fermi function's argument (fd._FD_XMAX) set to 60. For the second set, our script finds the mean squared velocity at each energy in bins of 0.005 meV, on up to eight randomly shifted k-meshes.", "BoltzTraP2 interpolated the bands from 1,113 k-points that symmetry leaves distinct, and misses further points near the edges by about 1 meV. The crystal's lattice planes lie up to 11.1 Å apart, so each k-point near a band edge was put on a line of 12 across the zone, at right angles to those planes. As a check, the sums were repeated with lines of half as many, and with a Fourier series that is smoother from one line to the next, and on a coarser mesh of the interpolated bands, each time with other random shifts. That changes the given tables of Seebeck coefficients and conductivities by 5% or less, with a coefficient's size taken as at least 86 μV/K and at most 500. Any that it changes by over 5%, or doesn't give, is null, as is an axis's coefficient wherever its conductivity is. So is any mass or power factor that rests on one, or itself changes by over 10%, or whose best doping isn't settled.", "The highest power factor is sought among the dopings of 10¹⁷ to 10²¹ per cm³ that give the coefficient the carriers' own sign, and leave the Fermi level within 0.5 eV of the gap. At 300, 600 and 900 K it is still rising at one of those limits. At 300, 600 and 900 K its coefficient is under 100 μV/K in size, so the carriers' own conduction of heat would leave a poor thermoelectric.", "The remaining notes are on the crystal's structure and ground state.", "In r²SCAN, a gap as narrow as this crystal's is often half the real one, or less."]}, "run_times": {"this_property": ["r²SCAN+SOC single point with band energies, 4 runs (22 atoms, 48 k-points): from 48 s (bands at 38 k-points) to 2.1 min (bands at 178 k-points) on 16 vCPUs (AMD EPYC), summing to 6.2 min.", "r²SCAN+SOC single point with band energies, 4 runs (22 atoms, 48 k-points): from 2.4 min (bands at 169 k-points) to 14 min (bands at 168 k-points) on 16 vCPUs (Intel Xeon), summing to 25 min.", "BoltzTraP2, band interpolation and Boltzmann transport, 4 runs (22 atoms, 11 bands): from 11 s (977 irreducible k-points) to 26 s (1,113 irreducible k-points) on 4 vCPUs (AMD EPYC), summing to 61 s.", "BoltzTraP2, band interpolation and search for valleys (22 atoms, 11 bands, 445 irreducible k-points): 3 s on 4 vCPUs (AMD EPYC).", "Together these used 8.5 vCPU-hours."]}}